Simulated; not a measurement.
{"formula": "Sc2Rh3Si", "space_group": "R-3m", "property": "plasma frequency and Fermi velocity", "method": {"name": "r²SCAN", "program": "The DFT code and BoltzTraP2 26.3.1", "known_error": "In our tests on 28 metals, its plasma frequencies missed the measured ones by 13% in the median and were mostly too high, most of all in the magnets Fe and FeSn, at 1.7 and 2.6 times the measured."}, "notes": ["BoltzTraP2 interpolated the bands from 231 irreducible k-points. The sums over the Fermi surface are at 300 K, without spin–orbit coupling. The plasma frequency is Drude's, unscreened. All electrons are taken to have one mean free path λ, which isn't calculated. Correlations that make electrons heavier are left out."], "structure": {"cell": {"a": 5.397, "c": 11.203}, "sites": [["Sc", "6c", 0, 0, 0.37], ["Rh", "9d", 0.5, 0, 0.5], ["Si", "3a", 0, 0, 0]], "relaxed_in": "r²SCAN", "starting_structure": "a calculated one from the Alexandria database"}, "values": {"plasma_frequency_eV": 4.32, "rms_fermi_velocity_1e5_m_per_s": 4.21, "resistivity_times_mean_free_path_1e-16_ohm_m2": 12.2, "lowest_plasma_frequency_eV": 3.18, "highest_plasma_frequency_eV": 5.99, "resistivity_times_mean_free_path_along_best_axis_1e-16_ohm_m2": 6.89, "resistivity_times_mean_free_path_along_worst_axis_1e-16_ohm_m2": 20.0}, "ground_state": {"method": "r²SCAN", "program": "dft", "energy_above_hull_meV_per_atom": 49, "magnetic_order": "none"}, "notes_on_the_results": {"notes": ["The plasma frequency is 3.18 eV in the ab plane and 5.99 along c, with a root mean square of 4.32. On their own k-mesh, these sums have 0.63 states per eV and atom at the Fermi level.", "The resistivity times λ is 20.0 × 10⁻¹⁶ Ω m² in the ab plane and 6.89 along c, with a harmonic mean of 12.2."]}, "run_times": {"this_property": ["r²SCAN single point with band energies, 3 runs (6 atoms, 8×8×8 k-mesh): from 13 s (bands at 116 k-points) to 25 s (bands at 231 k-points) on 4 vCPUs (Intel Xeon), summing to 54 s.", "BoltzTraP2, band interpolation and Boltzmann transport, 2 runs (6 atoms, 5 bands): 3 s (116 irreducible k-points) and 4 s (231 irreducible k-points) on 4 vCPUs (AMD EPYC).", "Together these used 4.1 vCPU-minutes."]}}